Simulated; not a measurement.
{"formula": "C16H20Cl2N4O4", "space_group": "C2", "property": "orbital make-up of the electronic states", "method": {"name": "r²SCAN+rVV10, with Löwdin's projections of the states", "program": "our DFT code", "known_error": "In our tests on 61 crystals, our DFT code and VASP agreed within 0.05 eV on a centre and 1 point on a share nine times in ten, but another choice of orbitals often changes a share by 10 to 60% of itself, and typically moves a centre by 0.1 eV, or by 0.3 for an early metal's d and 0.7 for a metal's p."}, "notes": ["Our DFT code projects the states on free atoms' orbitals, made orthogonal by Löwdin's method, and our own script averages over energy, so counts and shares are approximate.", "A shell's centre is the mean energy of the middle 80% of its filled states, over all its element's atoms, and its marks are the means around their 10% and 90% points. Its count includes its share of the bonds, so a formally empty shell has one too.", "Energies are from the valence-band top, and states are counted down to −12 eV. A shell may have gaps between its marks, so its centre is a mean and needn't be a level. Weight in a distant band can pull a mark far out, and the centre too.", "The shares of the highest filled and the lowest empty state are means over any states that are degenerate with them. Those within 0.3 eV can differ, since a flatter band nearby can outweigh that state.", "The rest of the states lies in shells that aren't named, such as most elements' outer s, or in no orbital, as between the atoms.", "The remaining notes are on the crystal's structure and ground state.", "In a crystal of molecules, the gap in r²SCAN+rVV10 was typically 35 to 45% narrower than by G₀W₀ in our tests."], "caution": "Some of these results are doubtful; see the notes after them.", "values": {"filled_shells": {"C 2p": {"electrons_per_atom": 2.7, "centre_eV": -4.8, "lower_mark_eV": -9.5, "upper_mark_eV": -0.4}, "H 1s": {"electrons_per_atom": 0.6, "centre_eV": -6.18, "lower_mark_eV": -10.1, "upper_mark_eV": -2.8}, "O 2p": {"electrons_per_atom": 4.9, "centre_eV": -3.96, "lower_mark_eV": -7.8, "upper_mark_eV": -1.1}, "N 2p": {"electrons_per_atom": 3.7, "centre_eV": -6.36, "lower_mark_eV": -10.9, "upper_mark_eV": -2.0}, "Cl 3p": {"electrons_per_atom": 5.7, "centre_eV": -0.75, "lower_mark_eV": -1.6, "upper_mark_eV": -0.4}}, "shares_within_0.3_eV_of_the_valence_band_top_percent": {"C 2p": 76, "Cl 3p": 10, "N 2p": 7, "O 2p": 5, "H 1s": 1, "the rest": 1}, "shares_within_0.3_eV_of_the_conduction_band_bottom_percent": {"C 2p": 74, "N 2p": 19, "H 1s": 1, "O 2p": 1, "the rest": 4}, "shares_of_the_highest_filled_state_percent": {"C 2p": 76, "Cl 3p": 10, "O 2p": 7, "N 2p": 6, "H 1s": 1, "the rest": 1}, "shares_of_the_lowest_empty_state_percent": {"C 2p": 78, "N 2p": 15, "H 1s": 2, "O 2p": 1, "the rest": 5}}, "structure": {"cell": {"a": 12.986, "b": 7.414, "c": 9.433, "beta": 104.64}, "sites": [["C", "4c", 0.0607, 0, 0.0337], ["C", "4c", 0.0838, 0.9925, 0.1976], ["C", "4c", 0.1194, 0.8756, 0.4199], ["C", "4c", 0.1197, 0.064, 0.433], ["C", "4c", 0.1405, 0.7627, 0.5413], ["C", "4c", 0.1417, 0.1469, 0.5697], ["C", "4c", 0.163, 0.8453, 0.6772], ["C", "4c", 0.1637, 0.034, 0.6909], ["H", "4c", -0.0023, 0.4782, 0.145], ["H", "4c", 0.0952, 0.1245, 0.0017], ["H", "4c", 0.0899, 0.7106, 0.2262], ["H", "4c", 0.0933, 0.2655, 0.2594], ["H", "4c", 0.1064, 0.476, 0.0985], ["H", "4c", 0.1395, 0.6174, 0.5295], ["H", "4c", 0.142, 0.2921, 0.5828], ["H", "4c", 0.178, 0.8514, 0.0096], ["H", "4c", 0.1791, 0.762, 0.7746], ["H", "4c", 0.182, 0.0944, 0.799], ["O", "4c", 0.0757, 0.4815, 0.1839], ["O", "4c", 0.0999, 0.8436, 0.9826], ["N", "4c", 0.097, 0.8383, 0.2722], ["N", "4c", 0.097, 0.131, 0.2912], ["Cl", "4c", 0.1655, 0.4308, 0.911]], "relaxed_in": "r²SCAN+rVV10", "starting_structure": "a measured one from the Crystallography Open Database"}, "ground_state": {"method": "r²SCAN+rVV10", "program": "our DFT code", "energy_above_hull_meV_per_atom": 168, "magnetic_order": "none"}, "notes_on_the_results": {"notes": ["What a shell has below the lowest energy that is counted, as in the 2s bands of N, O and F, is left out, so its count can be short. That limit may run through a band here, so the marks and centres of H 1s and N 2p may depend on it."]}, "run_times": {"this_property": ["Our DFT code, r²SCAN+rVV10 single point with density of states (46 atoms, 48 k-points, 486-point k-mesh for the density of states): 1.7 min on 16 vCPUs (AMD EPYC)."]}}